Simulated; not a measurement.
{"formula": "BiVO4", "space_group": "Cmcm", "property": "infrared spectrum", "method": {"name": "r²SCAN, from the harmonic vibrations at Γ and the Born charges", "program": "dft", "known_error": "In our tests of r²SCAN on 200 measured infrared and Raman lines of 41 crystals, half of the frequencies were within 1.6% and nine in ten within 7%, soft ones worst, but no intensity was compared with a measurement."}, "notes": ["By symmetry, the optical modes are 5Ag + 4B1g + 2B2g + 4B3g, seen in Raman spectra alone; 5B1u + 6B2u + 4B3u, seen in infrared spectra alone; and 3Au, seen in neither.", "Only a few kinds of bond are examined in naming a mode's motion, so it may also stretch others.", "The lines are at their harmonic, transverse frequencies, and a negative one is imaginary. Stability away from Γ wasn't calculated. Intensities are areas, averaged over directions and for a mole of the formula as it's written. A relative one has the largest as 100, and is null where symmetry forbids the line. Brackets give the direction of the field that is absorbed. Only the main shares of the kinetic energy are given.", "The values leave out spin–orbit coupling.", "The remaining notes are on the crystal's structure and ground state.", "With spin–orbit coupling a gap in r²SCAN is usually too narrow, so it needn't be nearer the real one than the gap without."], "caution": "Some of these results are doubtful; see the notes after them.", "structure": {"cell": {"a": 5.887, "b": 8.804, "c": 7.422}, "sites": [["Bi", "4a", 0, 0, 0], ["V", "4c", 0, 0.3647, 0.25], ["O", "8f", 0, 0.2579, 0.0636], ["O", "8g", 0.2492, 0.4749, 0.25]], "relaxed_in": "r²SCAN", "starting_structure": "a calculated one from the Alexandria database"}, "values": {"infrared_active_lines": 15, "strongest_line_cm-1": null, "as_calculated_for_the_unstable_structure": {"strongest_line_cm-1": 640, "its_intensity_km_per_mol": 2727, "total_intensity_km_per_mol": 8436, "highest_polar_longitudinal_frequency_cm-1": 943, "lines": [{"frequency_cm-1": -153, "symmetry": "Au", "relative_intensity": null, "raman_active": false, "kinetic_energy": "O 100%", "motion": "turns VO₄ groups"}, {"frequency_cm-1": 17, "symmetry": "B1u (∥ c)", "relative_intensity": 18, "raman_active": false, "kinetic_energy": "Bi 45%, O 40%", "motion": "stretches Bi–O"}, {"frequency_cm-1": 62, "symmetry": "B3u (∥ a)", "relative_intensity": 0, "raman_active": false, "kinetic_energy": "O 86%", "motion": "turns VO₄ groups"}, {"frequency_cm-1": 63, "symmetry": "Au", "relative_intensity": null, "raman_active": false, "kinetic_energy": "Bi 100%"}, {"frequency_cm-1": 66, "symmetry": "B1u (∥ c)", "relative_intensity": 9, "raman_active": false, "kinetic_energy": "Bi 74%, O 16%"}, {"frequency_cm-1": 112, "symmetry": "B3g", "relative_intensity": null, "raman_active": true, "kinetic_energy": "O 61%, V 39%", "motion": "shifts VO₄ groups"}, {"frequency_cm-1": 123, "symmetry": "B1u (∥ c)", "relative_intensity": 5, "raman_active": false, "kinetic_energy": "O 80%, Bi 16%", "motion": "turns VO₄ groups"}, {"frequency_cm-1": 127, "symmetry": "B1g", "relative_intensity": null, "raman_active": true, "kinetic_energy": "O 88%", "motion": "turns VO₄ groups"}, {"frequency_cm-1": 133, "symmetry": "B2u (∥ b)", "relative_intensity": 14, "raman_active": false, "kinetic_energy": "Bi 65%, O 20%"}, {"frequency_cm-1": 177, "symmetry": "Ag", "relative_intensity": null, "raman_active": true, "kinetic_energy": "O 54%, V 46%", "motion": "shifts VO₄ groups"}, {"frequency_cm-1": 180, "symmetry": "B2u (∥ b)", "relative_intensity": 6, "raman_active": false, "kinetic_energy": "Bi 69%, O 16%, V 16%"}, {"frequency_cm-1": 181, "symmetry": "B3u (∥ a)", "relative_intensity": 20, "raman_active": false, "kinetic_energy": "O 61%, Bi 25%", "motion": "stretches Bi–O"}, {"frequency_cm-1": 194, "symmetry": "B1g", "relative_intensity": null, "raman_active": true, "kinetic_energy": "O 69%, V 31%", "motion": "shifts VO₄ groups"}, {"frequency_cm-1": 230, "symmetry": "B2g", "relative_intensity": null, "raman_active": true, "kinetic_energy": "O 100%", "motion": "turns VO₄ groups"}, {"frequency_cm-1": 277, "symmetry": "B2u (∥ b)", "relative_intensity": 2, "raman_active": false, "kinetic_energy": "O 95%", "motion": "bends VO₄ groups"}, {"frequency_cm-1": 293, "symmetry": "Au", "relative_intensity": null, "raman_active": false, "kinetic_energy": "O 100%", "motion": "bends VO₄ groups"}, {"frequency_cm-1": 311, "symmetry": "B1u (∥ c)", "relative_intensity": 1, "raman_active": false, "kinetic_energy": "O 85%, V 15%", "motion": "bends VO₄ groups"}, {"frequency_cm-1": 332, "symmetry": "B3g", "relative_intensity": null, "raman_active": true, "kinetic_energy": "O 77%, V 23%", "motion": "turns VO₄ groups"}, {"frequency_cm-1": 333, "symmetry": "Ag", "relative_intensity": null, "raman_active": true, "kinetic_energy": "O 87%", "motion": "bends VO₄ groups"}, {"frequency_cm-1": 333, "symmetry": "B3u (∥ a)", "relative_intensity": 2, "raman_active": false, "kinetic_energy": "O 80%, V 20%", "motion": "bends VO₄ groups"}, {"frequency_cm-1": 352, "symmetry": "B2u (∥ b)", "relative_intensity": 4, "raman_active": false, "kinetic_energy": "O 91%", "motion": "bends VO₄ groups"}, {"frequency_cm-1": 364, "symmetry": "B1g", "relative_intensity": null, "raman_active": true, "kinetic_energy": "O 79%, V 21%", "motion": "bends VO₄ groups"}, {"frequency_cm-1": 378, "symmetry": "Ag", "relative_intensity": null, "raman_active": true, "kinetic_energy": "O 91%", "motion": "bends VO₄ groups"}, {"frequency_cm-1": 386, "symmetry": "B2g", "relative_intensity": null, "raman_active": true, "kinetic_energy": "O 100%", "motion": "bends VO₄ groups"}, {"frequency_cm-1": 430, "symmetry": "B3g", "relative_intensity": null, "raman_active": true, "kinetic_energy": "O 94%", "motion": "bends VO₄ groups"}, {"frequency_cm-1": 640, "symmetry": "B3u (∥ a)", "relative_intensity": 100, "raman_active": false, "kinetic_energy": "O 54%, V 46%", "motion": "stretches V–O antisymmetrically"}, {"frequency_cm-1": 694, "symmetry": "B2u (∥ b)", "relative_intensity": 55, "raman_active": false, "kinetic_energy": "O 66%, V 34%", "motion": "stretches V–O antisymmetrically"}, {"frequency_cm-1": 699, "symmetry": "B1g", "relative_intensity": null, "raman_active": true, "kinetic_energy": "O 64%, V 36%", "motion": "stretches V–O antisymmetrically"}, {"frequency_cm-1": 770, "symmetry": "Ag", "relative_intensity": null, "raman_active": true, "kinetic_energy": "O 76%, V 24%", "motion": "stretches V–O antisymmetrically"}, {"frequency_cm-1": 779, "symmetry": "B1u (∥ c)", "relative_intensity": 51, "raman_active": false, "kinetic_energy": "O 58%, V 41%", "motion": "stretches V–O antisymmetrically"}, {"frequency_cm-1": 868, "symmetry": "B2u (∥ b)", "relative_intensity": 22, "raman_active": false, "kinetic_energy": "O 93%", "motion": "stretches V–O"}, {"frequency_cm-1": 888, "symmetry": "Ag", "relative_intensity": null, "raman_active": true, "kinetic_energy": "O 91%", "motion": "stretches V–O"}, {"frequency_cm-1": 911, "symmetry": "B3g", "relative_intensity": null, "raman_active": true, "kinetic_energy": "O 68%, V 32%", "motion": "stretches V–O antisymmetrically"}]}}, "ground_state": {"method": "r²SCAN", "program": "dft", "energy_above_hull_meV_per_atom": 55, "magnetic_order": "none"}, "notes_on_the_results": {"notes": ["No line or strength counts as a value, since the structure is unstable.", "The Born charges, as means over directions and each element's atoms, are 5.14 for Bi, 4.33 for V and −2.37 for O. A line's dipole needn't follow from the mean Born charges, since their principal values run from 3.54 to 5.28 for V and from −5.31 to −0.52 for O.", "An imaginary frequency means that in r²SCAN the crystal would distort along that vibration. Moving the atoms along the vibration at 153i cm⁻¹ would lower the space group to C222_1.", "The polar mode at 17 cm⁻¹ is so soft that a small error in the forces would move it far.", "The remaining notes are on the crystal's structure and ground state.", "The crystal lies 55 meV per atom above another structure of this formula, one from the Materials Project in space group I4_1/a.", "Without spin–orbit coupling, a wide gap in r²SCAN of an oxide of Bi is typically within about 10% of the measured edge of absorption."]}, "run_times": {"this_property": ["r²SCAN DFPT Γ-point phonons, permittivity and Born charges with their ground state (12 atoms, 96 k-points, further k-points of its own for the field's response): 30 s on 16 vCPUs (AMD EPYC)."]}}